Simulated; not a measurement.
{"formula": "BiInAl2S6", "space_group": "C2/c", "property": "infrared spectrum", "method": {"name": "r²SCAN, from the harmonic vibrations at Γ and the Born charges", "program": "dft", "known_error": "In our tests of r²SCAN on 200 measured infrared and Raman lines of 41 crystals, half of the frequencies were within 1.6% and nine in ten within 7%, soft ones worst, but no intensity was compared with a measurement."}, "notes": ["By symmetry, the optical modes are 14Ag + 16Bg, seen in Raman spectra alone; and 13Au + 14Bu, seen in infrared spectra alone.", "Only a few kinds of bond are examined in naming a mode's motion, so it may also stretch others.", "The lines are at their harmonic, transverse frequencies. Stability away from Γ wasn't calculated. Intensities are areas, averaged over directions and for a mole of the formula as it's written. A relative one has the largest as 100, and is null where symmetry forbids the line. Brackets give the direction of the field that is absorbed. Only the main shares of the kinetic energy are given.", "The values leave out spin–orbit coupling."], "caution": "The crystal's structure or ground state is in some doubt; see the notes after the results.", "structure": {"cell": {"a": 12.234, "b": 11.726, "c": 6.556, "beta": 101.14}, "sites": [["Bi", "4e", 0, 0.1017, 0.25], ["In", "4e", 0, 0.7136, 0.25], ["Al", "8f", 0.1892, 0.4137, 0.2978], ["S", "8f", 0.1226, 0.1018, 0.6537], ["S", "8f", 0.1267, 0.2598, 0.1056], ["S", "8f", 0.1386, 0.4256, 0.6134]], "relaxed_in": "r²SCAN", "starting_structure": "a calculated one from the Alexandria database"}, "values": {"infrared_active_lines": 27, "strongest_line_cm-1": 384, "its_intensity_km_per_mol": 1741, "total_intensity_km_per_mol": 6144, "highest_polar_longitudinal_frequency_cm-1": 497, "lines": [{"frequency_cm-1": 44, "symmetry": "Bg", "relative_intensity": null, "raman_active": true, "kinetic_energy": "Bi 86%"}, {"frequency_cm-1": 52, "symmetry": "Bu (⊥ b)", "relative_intensity": 0, "raman_active": false, "kinetic_energy": "Bi 46%, In 39%"}, {"frequency_cm-1": 57, "symmetry": "Bg", "relative_intensity": null, "raman_active": true, "kinetic_energy": "In 68%, Bi 17%"}, {"frequency_cm-1": 66, "symmetry": "Ag", "relative_intensity": null, "raman_active": true, "kinetic_energy": "Bi 75%, In 15%"}, {"frequency_cm-1": 70, "symmetry": "Bg", "relative_intensity": null, "raman_active": true, "kinetic_energy": "In 41%, Bi 35%, S 20%"}, {"frequency_cm-1": 73, "symmetry": "Ag", "relative_intensity": null, "raman_active": true, "kinetic_energy": "In 62%, S 18%"}, {"frequency_cm-1": 77, "symmetry": "Au (∥ b)", "relative_intensity": 6, "raman_active": false, "kinetic_energy": "S 76%, Bi 20%"}, {"frequency_cm-1": 79, "symmetry": "Bu (⊥ b)", "relative_intensity": 4, "raman_active": false, "kinetic_energy": "S 51%, Bi 35%"}, {"frequency_cm-1": 82, "symmetry": "Au (∥ b)", "relative_intensity": 0, "raman_active": false, "kinetic_energy": "In 49%, Bi 30%, S 18%"}, {"frequency_cm-1": 90, "symmetry": "Bu (⊥ b)", "relative_intensity": 1, "raman_active": false, "kinetic_energy": "S 59%, In 27%"}, {"frequency_cm-1": 98, "symmetry": "Bg", "relative_intensity": null, "raman_active": true, "kinetic_energy": "In 41%, Bi 34%, S 21%"}, {"frequency_cm-1": 98, "symmetry": "Ag", "relative_intensity": null, "raman_active": true, "kinetic_energy": "S 70%, Al 26%"}, {"frequency_cm-1": 107, "symmetry": "Bg", "relative_intensity": null, "raman_active": true, "kinetic_energy": "S 84%"}, {"frequency_cm-1": 111, "symmetry": "Ag", "relative_intensity": null, "raman_active": true, "kinetic_energy": "S 78%, Al 16%"}, {"frequency_cm-1": 113, "symmetry": "Bu (⊥ b)", "relative_intensity": 15, "raman_active": false, "kinetic_energy": "S 46%, In 33%, Al 16%"}, {"frequency_cm-1": 121, "symmetry": "Au (∥ b)", "relative_intensity": 9, "raman_active": false, "kinetic_energy": "S 61%, In 23%"}, {"frequency_cm-1": 130, "symmetry": "Bg", "relative_intensity": null, "raman_active": true, "kinetic_energy": "S 82%"}, {"frequency_cm-1": 135, "symmetry": "Bu (⊥ b)", "relative_intensity": 2, "raman_active": false, "kinetic_energy": "S 61%, Al 21%, In 16%"}, {"frequency_cm-1": 154, "symmetry": "Bg", "relative_intensity": null, "raman_active": true, "kinetic_energy": "S 82%"}, {"frequency_cm-1": 168, "symmetry": "Au (∥ b)", "relative_intensity": 27, "raman_active": false, "kinetic_energy": "S 87%"}, {"frequency_cm-1": 170, "symmetry": "Bu (⊥ b)", "relative_intensity": 6, "raman_active": false, "kinetic_energy": "S 77%, Al 16%"}, {"frequency_cm-1": 172, "symmetry": "Ag", "relative_intensity": null, "raman_active": true, "kinetic_energy": "S 80%"}, {"frequency_cm-1": 172, "symmetry": "Bg", "relative_intensity": null, "raman_active": true, "kinetic_energy": "S 74%, Al 20%"}, {"frequency_cm-1": 180, "symmetry": "Ag", "relative_intensity": null, "raman_active": true, "kinetic_energy": "S 89%"}, {"frequency_cm-1": 186, "symmetry": "Ag", "relative_intensity": null, "raman_active": true, "kinetic_energy": "S 68%, Al 24%"}, {"frequency_cm-1": 189, "symmetry": "Bu (⊥ b)", "relative_intensity": 11, "raman_active": false, "kinetic_energy": "S 83%"}, {"frequency_cm-1": 197, "symmetry": "Au (∥ b)", "relative_intensity": 0, "raman_active": false, "kinetic_energy": "S 82%, Al 17%"}, {"frequency_cm-1": 209, "symmetry": "Bg", "relative_intensity": null, "raman_active": true, "kinetic_energy": "S 71%, Al 15%"}, {"frequency_cm-1": 213, "symmetry": "Bu (⊥ b)", "relative_intensity": 20, "raman_active": false, "kinetic_energy": "S 66%"}, {"frequency_cm-1": 216, "symmetry": "Au (∥ b)", "relative_intensity": 0, "raman_active": false, "kinetic_energy": "S 68%, Al 28%"}, {"frequency_cm-1": 223, "symmetry": "Bg", "relative_intensity": null, "raman_active": true, "kinetic_energy": "S 84%"}, {"frequency_cm-1": 226, "symmetry": "Au (∥ b)", "relative_intensity": 4, "raman_active": false, "kinetic_energy": "S 77%, Al 22%"}, {"frequency_cm-1": 228, "symmetry": "Ag", "relative_intensity": null, "raman_active": true, "kinetic_energy": "S 87%"}, {"frequency_cm-1": 244, "symmetry": "Bu (⊥ b)", "relative_intensity": 7, "raman_active": false, "kinetic_energy": "S 79%"}, {"frequency_cm-1": 249, "symmetry": "Ag", "relative_intensity": null, "raman_active": true, "kinetic_energy": "S 75%, Al 23%"}, {"frequency_cm-1": 261, "symmetry": "Au (∥ b)", "relative_intensity": 8, "raman_active": false, "kinetic_energy": "S 96%"}, {"frequency_cm-1": 263, "symmetry": "Bg", "relative_intensity": null, "raman_active": true, "kinetic_energy": "S 70%, In 21%"}, {"frequency_cm-1": 268, "symmetry": "Ag", "relative_intensity": null, "raman_active": true, "kinetic_energy": "S 94%"}, {"frequency_cm-1": 279, "symmetry": "Bu (⊥ b)", "relative_intensity": 9, "raman_active": false, "kinetic_energy": "S 71%, In 16%"}, {"frequency_cm-1": 280, "symmetry": "Au (∥ b)", "relative_intensity": 0, "raman_active": false, "kinetic_energy": "S 68%, Al 30%"}, {"frequency_cm-1": 284, "symmetry": "Bg", "relative_intensity": null, "raman_active": true, "kinetic_energy": "S 75%, Al 19%"}, {"frequency_cm-1": 337, "symmetry": "Bu (⊥ b)", "relative_intensity": 10, "raman_active": false, "kinetic_energy": "S 92%"}, {"frequency_cm-1": 339, "symmetry": "Ag", "relative_intensity": null, "raman_active": true, "kinetic_energy": "S 91%"}, {"frequency_cm-1": 358, "symmetry": "Bg", "relative_intensity": null, "raman_active": true, "kinetic_energy": "S 88%", "motion": "stretches Al–S"}, {"frequency_cm-1": 365, "symmetry": "Au (∥ b)", "relative_intensity": 3, "raman_active": false, "kinetic_energy": "S 99%", "motion": "stretches Al–S"}, {"frequency_cm-1": 383, "symmetry": "Bg", "relative_intensity": null, "raman_active": true, "kinetic_energy": "Al 51%, S 49%", "motion": "stretches Al–S"}, {"frequency_cm-1": 384, "symmetry": "Bu (⊥ b)", "relative_intensity": 100, "raman_active": false, "kinetic_energy": "Al 61%, S 38%", "motion": "stretches Al–S"}, {"frequency_cm-1": 399, "symmetry": "Ag", "relative_intensity": null, "raman_active": true, "kinetic_energy": "Al 56%, S 44%", "motion": "stretches Al–S"}, {"frequency_cm-1": 415, "symmetry": "Au (∥ b)", "relative_intensity": 0, "raman_active": false, "kinetic_energy": "Al 54%, S 46%", "motion": "stretches Al–S"}, {"frequency_cm-1": 418, "symmetry": "Au (∥ b)", "relative_intensity": 0, "raman_active": false, "kinetic_energy": "Al 55%, S 45%", "motion": "stretches Al–S"}, {"frequency_cm-1": 418, "symmetry": "Bg", "relative_intensity": null, "raman_active": true, "kinetic_energy": "Al 61%, S 38%", "motion": "stretches Al–S"}, {"frequency_cm-1": 425, "symmetry": "Bu (⊥ b)", "relative_intensity": 36, "raman_active": false, "kinetic_energy": "S 54%, Al 46%", "motion": "stretches Al–S"}, {"frequency_cm-1": 426, "symmetry": "Ag", "relative_intensity": null, "raman_active": true, "kinetic_energy": "S 53%, Al 47%", "motion": "stretches Al–S"}, {"frequency_cm-1": 444, "symmetry": "Bg", "relative_intensity": null, "raman_active": true, "kinetic_energy": "Al 59%, S 41%", "motion": "stretches Al–S"}, {"frequency_cm-1": 444, "symmetry": "Bu (⊥ b)", "relative_intensity": 9, "raman_active": false, "kinetic_energy": "Al 58%, S 42%", "motion": "stretches Al–S"}, {"frequency_cm-1": 453, "symmetry": "Au (∥ b)", "relative_intensity": 63, "raman_active": false, "kinetic_energy": "Al 57%, S 42%", "motion": "stretches Al–S"}, {"frequency_cm-1": 463, "symmetry": "Ag", "relative_intensity": null, "raman_active": true, "kinetic_energy": "Al 54%, S 45%", "motion": "stretches Al–S"}]}, "ground_state": {"method": "r²SCAN", "program": "dft", "energy_above_hull_meV_per_atom": 35, "magnetic_order": "none"}, "notes_on_the_results": {"notes": ["The Born charges, as means over directions and each element's atoms, are 4.59 for Bi, 3.67 for In, 2.96 for Al and −2.36 for S. A line's dipole needn't follow from the mean Born charges, since their principal values run from 3.23 to 5.40 for Bi, from 2.41 to 3.73 for Al and from −3.66 to −0.86 for S.", "The remaining notes are on the crystal's structure and ground state.", "Spin–orbit coupling narrows the gap in r²SCAN little, if at all. In our tests on such compounds of Pb, Bi or Po, that gap was typically 20 to 30% narrower than HSE06's, which may itself be too wide."]}, "run_times": {"this_property": ["r²SCAN DFPT Γ-point phonons, permittivity and Born charges with their ground state (20 atoms, 36 k-points, further k-points of its own for the field's response): 98 s on 16 vCPUs (Intel Xeon)."]}}